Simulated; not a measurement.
{"formula": "Ba2Zr3O8", "space_group": "C2/m", "property": "large polarons", "method": {"name": "r²SCAN, by Fröhlich's model and Feynman's solution of it, from the band masses, the Born charges and the vibrations at Γ", "program": "dft", "known_error": "In our tests on six simple semiconductors and halides, the electrons' coupling lay within 20% of the value that follows from measurements in five (listed by Devreese, arXiv:cond-mat/0004497) and was half of it in CuCl (whose measured phonon we took from memory), and holes, edges of d or f bands and compounds of Pb, Bi or Po weren't tested."}, "notes": ["Masses are in electron masses, at the polar phonons' energy from each band edge, and α is the Fröhlich coupling. The model leaves out short-range forces, which can trap a carrier whatever its α.", "Here k is in the reciprocal vectors of the cell that is given.", "The remaining notes are on the crystal's structure and ground state.", "The gap in r²SCAN is typically 20 to 30% too narrow, by our tests."], "caution": "Some of these results are doubtful; see the notes after them.", "structure": {"cell": {"a": 12.541, "b": 6.629, "c": 5.563, "beta": 110.55}, "sites": [["Ba", "4i", 0.2814, 0, 0.8352], ["Zr", "2a", 0, 0, 0], ["Zr", "4h", 0, 0.2618, 0.5], ["O", "4i", 0.0912, 0, 0.4027], ["O", "4i", 0.3992, 0, 0.5273], ["O", "8j", 0.0957, 0.2146, 0.8858]], "relaxed_in": "r²SCAN", "starting_structure": "a guess, made by putting other elements into a known structure and scaling its cell"}, "values": {"electron_frohlich_coupling": 4.03, "electron_polaron_binding_meV": 280, "electron_polaron_mass_m_e": 4.6, "hole_frohlich_coupling": null, "hole_polaron_binding_meV": null, "hole_polaron_mass_m_e": null, "mean_longitudinal_polar_phonon_meV": 66}, "ground_state": {"method": "r²SCAN", "program": "dft", "energy_above_hull_meV_per_atom": 91, "magnetic_order": "none"}, "notes_on_the_results": {"notes": ["ε∞ is 3.74 and ε₀ is 17.4, and 1/ε∞ − 1/ε₀, as a mean over directions, is 0.209. The longitudinal polar modes that screen most lie between 41 and 80 meV.", "Electrons, at a point near k = (0, 0.08, 0.5): the conductivity mass is 1.6, and α uses ⟨√m⟩² = 1.7. Summed over the polar modes, α is 4.03, and with a mean phonon of 65 meV the length √(ħ/2mω) is 5.8 Å. The polaron is bound by 280 meV, and its mass is 4.6. So heavy a carrier, with so short a length, may really be a small polaron, which this model doesn't describe.", "Holes, at a point near k = (0, 0.44, 0): the conductivity mass is 2.9, and α uses ⟨√m⟩² = 3.6. Summed over the polar modes, α is 5.74, and with a mean phonon of 67 meV the length √(ħ/2mω) is 4.0 Å. The polaron is bound by 425 meV, and its mass is 36. With the band's anisotropy, the coupling is taken to add to the polaron's mass as α = 6.83 would in a round band. By direction and band, the masses run from about 1.5 to 12 or more, so one mass stands for them only roughly. The polaron's binding and mass are unsure, since so strongly coupled a carrier may well trap itself and hop, which a large polaron's model doesn't describe. None of these numbers for the holes counts as a value, since in r²SCAN another valley at a point near k = (0, 0.51, 0.5), or a flat stretch of the band, lies within 0.05 eV of their edge, and the model leaves that out."]}, "run_times": {"this_property": ["r²SCAN DFPT Γ-point phonons, permittivity and Born charges with their ground state (13 atoms, 48 k-points, further k-points of its own for the field's response): 22 s on 16 vCPUs (AMD EPYC).", "r²SCAN single point with band energies, 2 runs (13 atoms, 48 k-points): 10 s (bands at 197 k-points) and 19 s (bands at 196 k-points) on 16 vCPUs (AMD EPYC).", "r²SCAN single point with band energies, 4 runs (13 atoms, 48 k-points): from 6 s (bands at 10 k-points) to 6 s (bands at 15 k-points) on 4 vCPUs (AMD EPYC), summing to 24 s.", "Together these used 15 vCPU-minutes."]}}